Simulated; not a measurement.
{"formula": "Nd2Ti2O7", "space_group": "P2_1", "property": "relaxed structure and ground state", "method": {"name": "revPBE", "program": "our DFT code", "in_general": "The crystal is relaxed with density functional theory in our DFT code, a plane-wave PAW code, using revPBE, a GGA functional, with spin. DFT starts from a learned potential's guess (PET-MAD or PET-OMat) where that lies near the starting structure, and from the starting structure too where the guess goes far. A few collinear magnetic orders are tried wherever a moment survives, and the relaxation keeps the starting symmetry unless such an order lowers it. All this is at 0 K, for perfectly ordered crystals, without zero-point energy, spin–orbit coupling, a Hubbard U or long-range dispersion forces.", "caveats": ["Holding 4f in the core can leave false steps in formation energy against La and Lu, which keep it in the valence. We haven't measured them in revPBE. A frozen 4f shell overstates the lanthanides' contraction. In our r²SCAN tests against measured cells, insulators' volumes were typically 2% too large with Pr or Nd and 1 to 2% too small with Dy to Tm, against 0.5% too large with Y, La or Lu.", "Our PAW files hold the 4f electrons of Nd in the core, as those of a trivalent ion, so its 4f moments and levels are left out unless a method treats that shell by name."]}, "notes": ["Nd is calculated as trivalent, with its 4f electrons held in the core, so their moment and levels are left out. Its PAW file is pslibrary's, regenerated by Quantum ESPRESSO 7.5's atomic code with an added f projector that was set by agreement with VASP.", "Holding 4f in the core can leave false steps in formation energy against La and Lu, which keep it in the valence. We haven't measured them in revPBE. A frozen 4f shell overstates the lanthanides' contraction. In our r²SCAN tests against measured cells, insulators' volumes were typically 2% too large with Pr or Nd and 1 to 2% too small with Dy to Tm, against 0.5% too large with Y, La or Lu."], "structure": {"cell": {"a": 7.713, "b": 5.571, "c": 13.481, "beta": 98.34}, "sites": [["Nd", "2a", 0.1455, 0, 0.0679], ["Nd", "2a", 0.2317, 0.6124, 0.4191], ["Nd", "2a", 0.2831, 0.1264, 0.6264], ["Nd", "2a", 0.3509, 0.5736, 0.8809], ["Ti", "2a", 0.0328, 0.606, 0.6245], ["Ti", "2a", 0.0682, 0.0715, 0.821], ["Ti", "2a", 0.4136, 0.5618, 0.1733], ["Ti", "2a", 0.4702, 0.1081, 0.3727], ["O", "2a", 0.018, 0.9327, 0.6821], ["O", "2a", 0.0491, 0.3587, 0.5252], ["O", "2a", 0.0757, 0.8055, 0.9045], ["O", "2a", 0.1199, 0.4203, 0.7303], ["O", "2a", 0.1319, 0.2882, 0.9273], ["O", "2a", 0.1725, 0.6698, 0.1885], ["O", "2a", 0.2213, 0.0527, 0.3861], ["O", "2a", 0.2735, 0.7109, 0.5943], ["O", "2a", 0.3283, 0.0096, 0.806], ["O", "2a", 0.371, 0.2799, 0.1141], ["O", "2a", 0.4114, 0.7713, 0.0597], ["O", "2a", 0.4279, 0.4343, 0.3197], ["O", "2a", 0.4644, 0.3599, 0.5271], ["O", "2a", 0.4944, 0.4221, 0.7326]], "relaxed_in": "revPBE", "starting_structure": "a measured one from the Crystallography Open Database", "before_relaxation": {"space_group": "P2_1", "cell": {"a": 7.675, "b": 5.464, "c": 13.002, "beta": 98.52}, "sites": [["Nd", "2a", 0.1452, 0, 0.075], ["Nd", "2a", 0.2282, 0.5898, 0.4069], ["Nd", "2a", 0.2805, 0.0981, 0.6186], ["Nd", "2a", 0.3513, 0.5608, 0.887], ["Ti", "2a", 0.0334, 0.5855, 0.6184], ["Ti", "2a", 0.0757, 0.0625, 0.8209], ["Ti", "2a", 0.4148, 0.5558, 0.1749], ["Ti", "2a", 0.4702, 0.0869, 0.3793], ["O", "2a", 0.0253, 0.9017, 0.6845], ["O", "2a", 0.0409, 0.3184, 0.5204], ["O", "2a", 0.0774, 0.7931, 0.906], ["O", "2a", 0.1133, 0.3896, 0.7285], ["O", "2a", 0.1269, 0.2816, 0.9298], ["O", "2a", 0.1746, 0.6526, 0.1954], ["O", "2a", 0.2248, 0.0368, 0.3923], ["O", "2a", 0.2725, 0.6719, 0.5911], ["O", "2a", 0.326, 0.0028, 0.8067], ["O", "2a", 0.3756, 0.2769, 0.1078], ["O", "2a", 0.4073, 0.7676, 0.0586], ["O", "2a", 0.4338, 0.4062, 0.3188], ["O", "2a", 0.4694, 0.3203, 0.519], ["O", "2a", 0.4999, 0.3955, 0.7305]]}}, "values": {"volume_Å3_per_atom": 13.03, "density_g_per_cm3": 5.75, "formation_energy_eV_per_atom": -3.112, "band_gap_eV": 3.1, "least_direct_gap_eV": 3.1, "magnetic_order_without_4f_moments": "none"}, "measured": ["Measured at 293 K: a = 7.675 Å, b = 5.464 Å, c = 13.002 Å and β = 98.52° (Ishizawa et al., Acta Crystallographica E, 2013; COD 2237725). The relaxed volume is 6.3% larger. In the measured cell, the relaxed fractional coordinates put every atom within 0.17 Å of its measured place."], "notes_on_the_results": {"notes": ["Relaxed Nd₂Ti₂O₇: space group P2_1, 44 atoms in the primitive cell, 13.03 Å³ per atom, 5.75 g/cm³", "Neighbours: Nd1 has 7 O at 2.35 to 2.48 Å. Nd2 has 10 O (8 at 2.38 to 2.76 and 2 at 3.09 to 3.15 Å) [2 more O at 3.57 to 3.59 Å]. Nd3 has 12 O (8 at 2.35 to 2.60 and 4 at 3.23 to 3.38 Å). Nd4 has 8 O at 2.43 to 2.64 Å [1 more O at 3.30 Å]. Ti1, Ti2 and Ti3 have 6 O (5 at 1.77 to 2.08 and 1 at 2.36 to 2.47 Å) [TiO₆ octahedron, uneven bonds, angles 77 to 105°]. Ti4 has 6 O (5 at 1.81 to 2.04 and 1 at 2.52 Å) [TiO₆ octahedron, uneven bonds, angles 76 to 106°]. O1, O8 and O9 have 2 Ti at 1.99 to 2.07 Å (135 to 157° apart) and 2 Nd at 2.35 to 2.63 Å. O2 and O13 have 2 Ti (1 at 1.94 to 1.95 and 1 at 2.47 to 2.52 Å) and 3 Nd at 2.45 to 2.76 Å. O3, O5 and O11 have 1 Ti at 1.86 to 1.92 Å and 3 Nd at 2.43 to 2.63 Å. O4 and O14 have 2 Ti (1 at 1.81 and 1 at 2.36 to 2.42 Å) and 2 Nd at 2.56 to 2.64 Å. O6 has 2 Ti at 1.92 and 1.99 Å (144° apart) and 2 Nd at 2.44 and 3.09 Å. O7 has 2 Ti at 1.97 and 1.98 Å (160° apart) and 3 Nd (1 at 2.49, 1 at 3.15 and 1 at 3.23 Å). O10 has 1 Ti at 1.77 Å and 2 Nd at 2.35 and 2.43 Å. O12 has 2 Ti at 1.96 and 2.08 Å (130° apart) and 2 Nd at 2.38 and 2.48 Å. The shortest Nd–Ti distance is 3.29 Å, Ti–Ti 3.67 Å and Nd–Nd 3.87 Å.", "Formation energy: −3.112 eV per atom, from double hcp Nd (space group P6_3/mmc), hcp Ti (space group P6_3/mmc) and O₂ molecules.", "Magnetism: no moments survive from a start with parallel spins. Nd's 4f moment is left out, since its 4f electrons are held in the core.", "Band gap (revPBE): 3.10 eV, direct, at Γ."]}, "run_times": {"this_calculation": ["The learned potential PET-OMat, first guess at the structure, which DFT may not use (44 atoms): 14 s on 4 vCPUs (AMD EPYC).", "Our DFT code, revPBE single point, 2 runs (44 atoms): 20 s (80 k-points) and 33 s (18 k-points, spin-polarised) on 16 vCPUs (AMD EPYC).", "Our DFT code, revPBE relaxation (44 atoms, 18 k-points, 12 steps): 96 s on 16 vCPUs (AMD EPYC).", "Our DFT code, revPBE single point with band energies (44 atoms, 18 k-points, bands at 71 k-points): 82 s on 16 vCPUs (AMD EPYC).", "Our DFT code, revPBE single point with band energies (44 atoms, 18 k-points, bands at 5 k-points): 61 s on 4 vCPUs (AMD EPYC).", "Together these used 67 vCPU-minutes."]}}